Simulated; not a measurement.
{"material": "amorphous SiO₂/largely crystalline HfO₂ with an oxide layer of 75% Ba and 25% Cs", "family": "dipole layers between amorphous silica and largely crystalline hafnia", "design": {"dopant": "Ba", "codopant": "Cs", "share": 25}, "added_cations_1e14_per_cm2": {"Ba": 5.44, "Cs": 1.81}, "method": "Learned potentials made this structure. NEP89 quenched the two films, and PET-MAD relaxed them, and then, with every mass set to 25 u, melted the middle of the stack at 5000 K, held it at 3200 K for 4.5 ps, cooled it to 1400 K in 9 ps and then to 100 K, and relaxed it. r²SCAN at 500 eV (PAW, Γ point, dipole correction) then relaxed it for up to 12 steps, towards 0.12 eV/Å. Atoms tagged 0 stayed where the potentials put them, and those tagged 2 moved as one body. The undoped stacks' and crystalline oxides' values were calculated beforehand in the DFT code, with the same PAW files. A threshold shift is the vacuum step of a blank, which is the same stack with a layer of HfO₂, less this stack's.", "check_against_measurements": "This method missed its check: for six elements, differences between mean shifts were 0.32 V off, where 0.25 was allowed and predicting no change gives 0.44. That supports a large change's direction, and not its size. The other quantities are unchecked. No measured shift was compared for Ba. No measured shift was compared for Cs.", "limits": "There is no silicon channel, gate metal or fixed charge, and the layer was put at the interface by hand. The potentials have no explicit long-range electrostatics. PET-MAD's energies favour large dipoles more than r²SCAN's do, so it probably exaggerates differences between layers. The slab's free faces can set its gap. The melt's height is fixed by an assumed volume for each oxide, which the added thickness mostly repeats.", "note": "This is one small glass. Its step scatters from glass to glass by 0.6 to 1.2 V, depending on the layer, so only the mean of many is a prediction. A state's shares are as the DFT code divides it among the atoms, and another division would give other shares.", "zero_of_the_shifts": "The blank only adds HfO₂ to HfO₂, which should shift nothing, yet its vacuum step lies 0.26 ± 0.05 V from that of the stack with no layer, for an unknown cause. So the zero of these shifts is unsure by about that much, and those from the blank were mostly more negative than the measured ones.", "threshold_shift_of_all_cells_V": {"mean": -1.542, "standard_error": 0.089, "cells": 127, "mean_from_the_stack_with_no_layer": -1.273}, "r2SCAN": {"vacuum_step_hafnia_less_silica_eV": -0.846, "slab_gap_eV": 3.546, "highest_filled_state_shares": {"O": 0.94, "Si": 0.03, "Hf": 0.0, "Cs": 0.0, "Ba": 0.03}, "lowest_empty_state_shares": {"O": 0.39, "Si": 0.0, "Hf": 0.61, "Cs": 0.0, "Ba": 0.0}, "threshold_shift_V": -0.979, "largest_force_left_eV_per_angstrom": 0.11, "dopants": {"Ba": {"effective_coordination_number": 4.83, "oxygen_bond_angstrom": 2.638, "share_of_its_oxygens_on_Si": 0.67, "share_of_its_oxygens_on_Hf": 0.33}, "Cs": {"effective_coordination_number": 7.61, "oxygen_bond_angstrom": 3.215, "share_of_its_oxygens_on_Si": 1.0, "share_of_its_oxygens_on_Hf": 0.0}}, "Si_O_Si_bridges": 42, "oxygens_on_one_Si": 12, "O_O_bonds": 0}, "structure_from_the_learned_potentials": {"cell_angstrom": [10.5, 10.5, 30.0], "elements": "O Si O O O O O O Si Si O O O Si O O O Si O O Si O O O Si Si O Si Si Si Si O O O O O O Si Si O Si O Si O O O O O Si Si O O O Si O O O Si O O Si O Si O O Si Si O O O O O Hf O O O Hf O O O O O O O O O Hf O Hf O O O O O O O Hf O O O O O Hf O Hf O O O Hf O Hf Hf Hf O O O Hf O Hf Hf O O O Hf Hf O Hf O Hf O O Hf O O O Hf O Hf Hf Hf O Hf O O Cs O Ba O Ba O Ba O O Cs Ba O Ba O Ba", "tags": "110000110001111101010001101100011000100010010101110001001001010101101000212111222211222212122122111221111212222212121111211221222122111112122111111111111111111", "positions_angstrom": [[3.986, 5.034, 12.124], [0.699, 1.272, 9.362], [7.84, 9.416, 5.74], [8.157, 5.403, 7.529], [1.144, 0.239, 5.987], [3.814, 4.537, 5.727], [8.568, 2.66, 11.358], [7.261, 0.921, 9.606], [5.002, 1.686, 6.262], [2.759, 5.348, 6.69], [5.724, 2.92, 5.516], [3.958, 10.012, 14.73], [4.838, 0.32, 10.028], [5.483, 10.299, 14.277], [0.064, 4.387, 12.235], [8.651, 1.317, 15.524], [7.448, 3.324, 9.038], [9.907, 3.639, 11.044], [1.737, 1.59, 8.109], [2.374, 9.779, 12.632], [8.158, 5.497, 5.902], [0.932, 2.723, 5.789], [3.029, 6.828, 6.108], [9.348, 4.826, 9.946], [2.032, 0.777, 12.071], [9.995, 9.21, 8.792], [9.859, 8.578, 10.223], [5.392, 5.619, 11.742], [6.322, 9.556, 6.306], [4.019, 7.942, 6.724], [8.679, 4.283, 8.58], [5.351, 5.851, 10.046], [7.462, 10.065, 17.342], [1.177, 5.092, 6.589], [6.14, 9.698, 7.924], [0.122, 8.522, 5.744], [5.691, 7.132, 12.405], [4.744, 5.787, 8.586], [5.435, 4.437, 5.971], [9.903, 0.354, 8.842], [6.826, 7.442, 13.627], [5.652, 0.36, 5.646], [0.051, 3.935, 6.367], [6.74, 6.382, 14.856], [9.838, 3.474, 7.761], [6.782, 4.868, 11.977], [8.956, 8.503, 7.78], [1.473, 0.467, 10.547], [2.548, 9.205, 14.19], [7.326, 2.387, 10.353], [4.578, 7.365, 8.161], [5.369, 8.294, 5.892], [9.338, 4.465, 5.413], [7.409, 0.956, 16.458], [8.583, 6.984, 5.502], [2.973, 9.179, 6.633], [0.294, 2.662, 10.084], [1.333, 9.26, 6.591], [5.412, 1.902, 7.808], [5.921, 2.413, 11.184], [9.041, 8.372, 6.158], [3.455, 1.626, 11.864], [1.845, 1.586, 6.489], [6.286, 8.893, 14.314], [5.596, 4.886, 7.533], [4.928, 1.142, 11.457], [5.887, 0.589, 8.795], [3.397, 1.702, 6.08], [1.165, 1.645, 13.06], [3.217, 5.222, 8.273], [0.969, 8.95, 8.147], [6.674, 5.241, 5.272], [6.487, 7.748, 24.301], [6.578, 2.248, 20.548], [10.444, 6.01, 24.675], [2.436, 2.628, 17.231], [8.106, 9.414, 19.15], [1.255, 2.412, 20.755], [2.385, 9.506, 24.722], [5.19, 9.497, 24.671], [2.704, 4.251, 22.898], [10.484, 4.262, 22.712], [4.038, 9.483, 21.099], [1.364, 9.662, 15.138], [2.386, 6.0, 24.716], [7.96, 0.752, 22.91], [6.486, 0.749, 24.298], [7.632, 9.502, 24.728], [0.048, 0.742, 20.594], [10.491, 0.753, 22.715], [1.435, 6.141, 20.865], [10.436, 2.513, 24.666], [2.71, 0.751, 22.907], [4.104, 7.993, 19.028], [5.241, 7.743, 22.713], [7.962, 7.756, 22.917], [5.458, 7.922, 20.482], [4.452, 5.962, 20.735], [8.219, 7.688, 12.924], [5.233, 4.248, 22.705], [2.38, 2.505, 24.717], [4.581, 3.98, 15.246], [5.254, 0.771, 20.651], [3.244, 5.774, 17.394], [5.468, 4.041, 20.514], [10.492, 7.767, 22.722], [6.533, 9.758, 20.459], [7.956, 4.257, 22.905], [3.824, 6.0, 23.188], [7.627, 2.502, 24.716], [9.074, 6.006, 23.201], [1.236, 4.254, 24.295], [3.837, 3.951, 16.986], [5.239, 0.744, 22.71], [4.009, 2.493, 21.066], [5.189, 5.993, 24.667], [0.092, 7.732, 20.574], [1.287, 9.521, 20.943], [2.808, 6.229, 19.335], [2.665, 2.346, 19.296], [5.185, 2.501, 24.664], [4.54, 3.534, 18.812], [9.52, 8.064, 18.851], [1.242, 7.756, 24.305], [1.237, 0.755, 24.299], [9.437, 6.018, 21.024], [3.826, 9.501, 23.194], [7.632, 5.999, 24.726], [9.07, 2.506, 23.192], [1.607, 7.834, 19.002], [10.442, 9.514, 24.686], [3.82, 2.502, 23.187], [9.283, 2.545, 21.084], [6.893, 7.625, 19.206], [9.248, 9.472, 21.045], [8.168, 2.728, 19.281], [2.022, 4.326, 19.344], [6.482, 4.25, 24.293], [2.65, 9.526, 19.516], [9.078, 9.506, 23.206], [2.711, 7.754, 22.91], [0.291, 4.338, 20.592], [1.428, 0.61, 18.941], [7.061, 4.515, 19.509], [2.021, 7.282, 11.059], [9.706, 3.99, 18.894], [2.292, 3.976, 13.433], [3.978, 0.658, 19.113], [8.346, 6.034, 17.894], [7.221, 2.208, 17.528], [4.586, 7.471, 15.99], [9.106, 0.806, 19.134], [2.886, 7.651, 14.192], [9.286, 10.306, 12.891], [7.954, 7.07, 10.571], [5.595, 0.388, 12.744], [6.901, 3.721, 14.155], [6.12, 0.84, 15.364], [0.52, 1.032, 16.314]]}, "structure_after_r2SCAN": {"cell_angstrom": [10.5, 10.5, 30.0], "elements": "O Si O O O O O O Si Si O O O Si O O O Si O O Si O O O Si Si O Si Si Si Si O O O O O O Si Si O Si O Si O O O O O Si Si O O O Si O O O Si O O Si O Si O O Si Si O O O O O Hf O O O Hf O O O O O O O O O Hf O Hf O O O O O O O Hf O O O O O Hf O Hf O O O Hf O Hf Hf Hf O O O Hf O Hf Hf O O O Hf Hf O Hf O Hf O O Hf O O O Hf O Hf Hf Hf O Hf O O Cs O Ba O Ba O Ba O O Cs Ba O Ba O Ba", "tags": "110000110001111101010001101100011000100010010101110001001001010101101000212111222211222212122122111221111212222212121111211221222122111112122111111111111111111", "positions_angstrom": [[4.016, 4.732, 11.922], [0.698, 1.266, 9.349], [7.84, 9.416, 5.74], [8.157, 5.403, 7.529], [1.144, 0.239, 5.987], [3.814, 4.537, 5.727], [8.56, 2.575, 11.324], [7.218, 0.932, 9.593], [5.002, 1.686, 6.262], [2.759, 5.348, 6.69], [5.724, 2.92, 5.516], [3.798, 9.65, 14.521], [4.747, 0.289, 9.905], [5.306, 9.976, 14.057], [0.001, 4.298, 12.257], [8.342, 1.11, 15.227], [7.448, 3.324, 9.038], [9.867, 3.583, 11.037], [1.737, 1.59, 8.109], [2.224, 9.528, 12.47], [8.158, 5.497, 5.902], [0.932, 2.723, 5.789], [3.029, 6.828, 6.108], [9.35, 4.8, 9.954], [1.97, 0.579, 12.047], [9.995, 9.21, 8.792], [9.836, 8.547, 10.208], [5.404, 5.404, 11.654], [6.322, 9.556, 6.306], [4.019, 7.942, 6.724], [8.679, 4.283, 8.58], [5.37, 5.87, 10.026], [6.988, 9.865, 16.963], [1.177, 5.092, 6.589], [6.14, 9.698, 7.924], [0.122, 8.522, 5.744], [5.688, 6.829, 12.463], [4.744, 5.787, 8.586], [5.435, 4.437, 5.971], [9.903, 0.354, 8.842], [6.793, 7.186, 13.682], [5.652, 0.36, 5.646], [0.051, 3.935, 6.367], [6.679, 6.14, 14.918], [9.838, 3.474, 7.761], [6.794, 4.618, 11.784], [8.956, 8.503, 7.78], [1.456, 0.417, 10.498], [2.397, 8.838, 13.98], [7.265, 2.392, 10.371], [4.578, 7.365, 8.161], [5.369, 8.294, 5.892], [9.338, 4.465, 5.413], [7.062, 0.764, 16.122], [8.583, 6.984, 5.502], [2.973, 9.179, 6.633], [0.311, 2.654, 10.085], [1.333, 9.26, 6.591], [5.412, 1.902, 7.808], [5.896, 2.221, 11.279], [9.041, 8.372, 6.158], [3.414, 1.419, 11.918], [1.845, 1.586, 6.489], [6.195, 8.642, 14.273], [5.596, 4.886, 7.533], [4.86, 0.949, 11.395], [5.868, 0.588, 8.762], [3.397, 1.702, 6.08], [1.089, 1.403, 13.07], [3.217, 5.222, 8.273], [0.969, 8.95, 8.147], [6.674, 5.241, 5.272], [5.948, 7.505, 23.861], [6.06, 2.001, 20.109], [9.905, 5.766, 24.234], [2.045, 2.411, 16.772], [7.59, 9.17, 18.759], [0.746, 2.174, 20.326], [1.846, 9.263, 24.281], [4.651, 9.254, 24.23], [2.165, 4.007, 22.457], [9.946, 4.018, 22.271], [3.496, 9.24, 20.646], [1.221, 9.229, 14.963], [1.847, 5.757, 24.275], [7.421, 0.508, 22.47], [5.947, 0.506, 23.857], [7.093, 9.259, 24.287], [-0.466, 0.512, 20.152], [9.952, 0.509, 22.274], [0.922, 5.891, 20.439], [9.897, 2.27, 24.225], [2.171, 0.507, 22.466], [3.584, 7.766, 18.566], [4.702, 7.499, 22.272], [7.424, 7.512, 22.476], [4.927, 7.687, 20.025], [3.925, 5.726, 20.295], [8.202, 7.428, 13.012], [4.694, 4.004, 22.264], [1.841, 2.262, 24.276], [4.422, 3.802, 14.988], [4.729, 0.529, 20.212], [2.82, 5.524, 16.989], [4.985, 3.804, 20.117], [9.954, 7.524, 22.281], [5.999, 9.504, 20.038], [7.418, 4.013, 22.464], [3.285, 5.756, 22.748], [7.088, 2.259, 24.276], [8.536, 5.762, 22.76], [0.697, 4.011, 23.854], [3.47, 3.718, 16.621], [4.7, 0.501, 22.269], [3.482, 2.24, 20.63], [4.65, 5.75, 24.226], [-0.426, 7.485, 20.141], [0.763, 9.291, 20.484], [2.293, 5.978, 18.908], [2.159, 2.108, 18.865], [4.646, 2.257, 24.223], [4.067, 3.274, 18.436], [9.003, 7.834, 18.436], [0.703, 7.512, 23.864], [0.698, 0.511, 23.859], [8.911, 5.781, 20.587], [3.287, 9.258, 22.753], [7.093, 5.755, 24.285], [8.531, 2.263, 22.751], [1.086, 7.574, 18.572], [9.903, 9.27, 24.245], [3.282, 2.258, 22.746], [8.777, 2.328, 20.657], [6.337, 7.401, 18.71], [8.722, 9.225, 20.617], [7.668, 2.527, 18.883], [1.502, 4.082, 18.896], [5.943, 4.006, 23.852], [2.116, 9.289, 19.051], [8.54, 9.262, 22.765], [2.172, 7.51, 22.469], [-0.214, 4.094, 20.163], [0.912, 0.399, 18.488], [6.558, 4.302, 19.11], [1.927, 7.04, 10.884], [9.214, 3.766, 18.471], [2.259, 3.842, 13.274], [3.471, 0.412, 18.661], [7.909, 5.812, 17.414], [6.789, 2.056, 17.102], [4.387, 7.253, 15.893], [8.563, 0.58, 18.751], [2.783, 7.298, 13.894], [9.105, 10.126, 12.648], [7.939, 6.998, 10.628], [5.475, -0.075, 12.488], [6.75, 3.418, 14.04], [5.817, 0.696, 14.995], [0.291, 0.783, 15.775]]}, "run_times": ["melt and quench of 2 cells with the learned potential PET-MAD, 64 runs (159 atoms): 1,975 to 6,452 s each on 4 vCPUs (AMD EPYC, Intel Xeon).", "r²SCAN relaxation, 127 runs (159 atoms): 155 to 1,009 s each on 16 vCPUs (AMD EPYC, Intel Xeon).", "HSE06 single point, 4 runs (159 atoms): 439 to 896 s each on 16 vCPUs (AMD EPYC, Intel Xeon).", "r²SCAN relaxation (159 atoms): 468 s on 16 vCPUs (AMD EPYC)."]}